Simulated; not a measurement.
{"formula": "AlAm3O6", "space_group": "Cmc2_1", "property": "effective masses", "method": {"name": "r²SCAN without spin–orbit coupling or phonons, as the bare bands' conductivity masses, averaged over each edge's carriers at 300 K", "program": "The DFT code and BoltzTraP2 26.3.1"}, "notes": ["A carrier's mass is the harmonic mean over directions.", "The distance to the next band is the least at one k-point, among the states within 0.1 eV of the edge.", "A density-of-states mass is that of one band with both spins which would hold as many carriers.", "The moments are held in their order, which a real crystal may have lost at 300 K. Another order, even of nearly the same energy, can halve or double a heavy mass.", "Values are capped at 50 mₑ. A heavier mass is only rough, and the interpolation's noise can make it far too light.", "In reality an actinide's 5f bands are much changed by spin–orbit coupling and by correlation, which are left out, so the figures for any edge that is made of them are only a rough guide.", "Coordinates of k are in the reciprocal axes of the conventional cell.", "The remaining notes are on the crystal's structure and ground state.", "Nearly all the compounds of Am from which the hull is built are copies of like elements' compounds, so a missing competing phase is likelier than usual.", "A partly filled 5f shell has several states in r²SCAN, and a calculation can end in one that is up to 0.1 eV per atom above the lowest, with another gap and another ranking of the magnetic orders. In our tests against measurement, r²SCAN bound trivalent americium too weakly, by about 0.8 eV for each Am atom, and tetravalent by 0.4. So it can make americium divalent where it really isn't.", "The ground state's moments on americium are the spins alone, without the orbital moments that spin–orbit coupling brings. In trivalent americium, the usual kind, the orbital moment cancels the spin, so americium may really have no moment.", "r²SCAN puts the filled 5f levels of americium too high and the empty ones too low, so the real gap may be much wider than r²SCAN's, as it was by 1.5 to 2 eV in our tests of three dioxides.", "The ground state's two gaps alone don't show whether spin–orbit coupling has inverted the bands.", "With spin–orbit coupling a gap in r²SCAN is usually too narrow, unless the bands are inverted, so it needn't be nearer the real one than the gap without.", "r²SCAN can choose the wrong magnetic order, or give one to a crystal that really has none."], "caution": "Some of these results are doubtful; see the notes after them.", "values": {"electron_mass_mₑ": 22, "electron_masses_by_direction_mₑ": {"along c": 14, "along a": 17, "along b": "over 50"}, "electron_density_of_states_mass_mₑ": 15, "effective_density_of_conduction_states_at_300_K_per_cm3": 1.4e+21, "conduction_bottom_at": "Γ", "distance_to_the_next_conduction_band_of_its_spin_eV": 0.0, "distance_to_the_conduction_bottom_of_the_other_spin_eV": 1.74, "hole_mass_mₑ": 3.5, "hole_masses_by_direction_mₑ": {"along a": 2.2, "along b": 4.2, "along c": 6.3}, "hole_density_of_states_mass_mₑ": 2.1, "effective_density_of_valence_states_at_300_K_per_cm3": 7.5e+19, "valence_top_at": "zone-boundary point k = (0, 1, 0)", "distance_to_the_next_valence_band_of_its_spin_eV": 0.14, "distance_to_the_valence_top_of_the_other_spin_eV": 2.9}, "structure": {"cell": {"a": 9.104, "b": 11.45, "c": 5.5}, "sites": [["Al", "4a", 0, 0.1928, 0], ["Am", "4a", 0, 0.3926, 0.4216], ["Am", "8b", 0.1915, 0.1061, 0.4585], ["O", "4a", 0, 0.0478, 0.1138], ["O", "4a", 0, 0.2125, 0.682], ["O", "8b", 0.1482, 0.2603, 0.1591], ["O", "8b", 0.1591, 0.4853, 0.6923]], "relaxed_in": "r²SCAN", "starting_structure": "a guess, made by putting other elements into another crystal's structure, with its cell estimated from like compounds, by learned potentials and a fit to DFT's volumes"}, "ground_state": {"method": "r²SCAN", "program": "dft", "energy_above_hull_meV_per_atom": 20, "magnetic_order": "ferromagnetic"}, "notes_on_the_results": {"notes": ["Spin–orbit coupling, which is left out, takes much of r²SCAN's gap, so the real masses may be far from these, and even several times lighter.", "Electrons, whose edge lies at Γ: 14.4 mₑ along c, 17.1 along a and 93 along b, with a harmonic mean of 21.6. Their density-of-states mass, that of one band with both spins which would hold as many carriers as all their valleys do, is 14.8 mₑ. At the edge's own wavevector, the next band of its spin lies 0.11 eV higher. Among the states within 0.1 eV of the edge, that vertical distance falls to zero. The other spin's edge lies about 1.74 eV higher.", "HSE06 puts the conduction bottom near k = (0, 0, 0.46), so the electrons' masses may differ from these.", "The gap of these bands, 0.25 eV, is well under HSE06's, 2.63, so their edges may be other states than the real ones, or have other shapes."], "on_the_method": {"known_error": "We have no test on magnets or on bands as narrow as its electrons' and holes', whose masses depend strongly on the functional, and whose real carriers often hop as small polarons."}}, "run_times": {"this_property": ["r²SCAN single point with band energies, 5 runs (20 atoms, 128 k-points, spin-polarised): from 2.4 min (bands at 42 k-points) to 6.1 min (bands at 320 k-points) on 16 vCPUs (Intel Xeon), summing to 24 min.", "BoltzTraP2, band interpolation and Boltzmann transport (20 atoms, 12 bands, 313 irreducible k-points): 6 s on 4 vCPUs (AMD EPYC).", "Together these used 6.3 vCPU-hours."]}}